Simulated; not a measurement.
{"property": "hyperfine couplings of a paramagnetic defect, as ESR and ENDOR would see them", "host": "monoclinic HfO₂", "formula": "HfO2", "defect": "Si on a site of Hf next to a vacancy of O", "symbol": "Si_Hf–v_O", "charge": 1, "spin_S": "1/2", "lies_on": "site 2 of O's 2 kinds (3 Hf at a mean 2.08 Å in the crystal)", "method": "Every coupling is calculated by DFT, and not measured, in the plane-wave PAW program VASP 6.6.1 (a patched build), with the tensors as in Szász, Hornos, Marsman and Gali (Phys. Rev. B 88, 075202). Each is under its method's name: the screened hybrid HSE06; DD-PBE0, an unscreened hybrid with a share of 1/ε∞ = 0.22 of exact exchange (with ε∞ from r²SCAN in our DFT code); the meta-GGA r²SCAN; or the GGA PBEsol. With less exact exchange a trapped carrier tends to spread further. The cell has 144 sites, on r²SCAN's lattice from our DFT code, with the Γ point alone, a cutoff of 400 eV and the PAW files Hf_sv, O and Si_GW. The starting structure and the spin came from an earlier search over sites, shapes and spins, in r²SCAN and HSE06 in our DFT code. HSE06 relaxed it at that spin, aiming at forces under 0.05 eV/Å. Each method was then made self-consistent at that one structure and spin, from HSE06's orbitals. The contact term includes VASP's perturbative term for the core's polarisation at O, which VASP finds with a GGA's potential in every method. It leaves out the frozen core's polarisation at Hf and Si. No quadrupole coupling is given for Hf, as the field gradient there depends too much on the PAW file or on spin–orbit coupling. The calculation is scalar-relativistic, with no spin–orbit coupling, and so has no g shift and no orbital term. It has no vibrations either. Nuclear spins, moments and abundances are from EasySpin's table, after Stone (IAEA INDC(NDS)-0658 and 0650).", "lab_check": "Couplings of a host's own d metal, or of a guest like it, with spin in its d shell are hardly checked, and may be as poor as those of other transition metals. For transition-metal guests' own nuclei, the method missed its check against 28 measured couplings: HSE06's median error in a coupling's size was 39%, with 8 within 30%. DD-PBE0's was 39%, r²SCAN's 51% and PBEsol's 48%. Even the 16 d³ and d⁵ ions of V to Fe, which have little orbital moment, were all too small in size in HSE06, by 30 to 57%. The 5 d⁷ and d⁸ ions of Co, Ni and Cu, whose orbital term is left out, were all too large, by 15 to 216%. For nuclei other than transition-metal guests' own, the method passed its check against 73 measured couplings of 45 centres: HSE06's median error in a coupling's size was 7%, with 65 within 30%. DD-PBE0's was 7%, r²SCAN's 10% and PBEsol's 19%. HSE06's median error in 16 measured quadrupole couplings' sizes was 8%, and 58 of 71 centres had the point group of their source's model. Signs weren't checked, and many of the measured values were read from abstracts or from others' tables. Another 8 measured centres have no finished calculation.", "known_error": "In tests in HSE06 on a few centres, the largest coupling of the atom with the most spin changed by up to 7% in a cell twice as large (5 centres, in SiC, AlN, Si₃N₄ and HfO₂), by up to 3% with a higher cutoff and finer grids (9 centres), and by under 1% when relaxed further (10). In the first two of those tests, weaker couplings changed by up to 11% and 6%. All of those were at the Γ point. For five more centres in smaller cells of InGaZnO₄, In₂O₃ and ZnO, three of them at a mean-value point, the higher cutoff and finer grids changed none by over 4%. In narrower gaps the spin reaches further, and the errors are larger: for Se⁺ in Si, in PBEsol, 512 sites on a mesh changed the nearest Si's coupling by about 20%, and a weaker one by over a factor of two. Each PAW file was tested on a few small radicals or free ions, against all-electron X2C in PySCF in the same functional, with the coupling's operator by our own code. Each isotope below has VASP's error in a for the worst test with s-like spin, and for the worst with pure p or d spin, whose a comes from polarisation alone, where there was such a test. Those errors are percentages of the all-electron HSE06 value, and a positive one lies on the side away from zero. With p or d spin, much of r²SCAN's and PBEsol's difference from HSE06 in a is this error in the core's treatment, so b and the atoms' spins compare the functionals more fairly. The field gradients weren't tested in that way. Quadrupole couplings of B, Zn, Ga, Ge and In may be somewhat off. Searching 61 defects again, with three times the random moves, found a lower state at 7 of their 183 stable charges (4%).", "definitions": "Couplings are for H = S·A·I, with the state's whole spin S, and include the sign of the isotope's magnetic moment. The isotropic part a is the contact term. The axial part b is half of the dipolar principal value of largest size, so an axial tensor has a + 2b along its axis and a − b across it. At g = 2, 28.0 MHz splits a line by 1 mT. Vzz is the electric field gradient's principal value of largest size, and η is |Vxx − Vyy|/|Vzz|. In the methods other than HSE06, b and Vzz are from the principal values whose axes lie nearest to HSE06's. An atom's spin is the net spin, in electrons, of all the space that is nearer to it than to any other atom, so a vacancy's is shared among its neighbours. The parts by angular momentum are those within its PAW sphere, which misses much of a diffuse orbital and can take in some of a neighbour's. Places are in Å from the defect's middle. They and the axes are in the Cartesian frame of the primitive cell below. A small v is a vacancy.", "notes": ["In the search this charge was never the lowest, at any Fermi level in the gap, so it would be seen only out of equilibrium, as after light or irradiation.", "Spin lies in the d shell of Hf. Except in high-spin d⁵ and octahedral d³, the missing orbital term can change its couplings by up to a factor of three, or even their sign."], "structure_in_HSE06": {"in_words": "One Si lies on a 7-fold site of Hf, with 4 O at 1.67 to 1.72 Å. A 3-fold site of O is empty, 2.24 Å from the Si.", "atoms_as_element_x_y_z_spin": ["Si -0.27 -0.32 -1.04 0.01", "O 0.98 -1.24 -0.43 0.04", "O 0.62 0.98 -1.64 0.02", "O -1.05 -1.43 -2.07 0.00", "O -1.39 0.51 -0.03 0.07", "Hf -0.83 1.79 1.71 0.29", "Hf 1.98 -0.74 1.37 0.32", "O -1.72 0.92 -2.70 0.00", "O -0.10 1.09 3.56 0.06", "O -1.70 -2.07 0.46 0.00", "O 0.75 -2.17 2.10 0.02", "O 0.84 2.90 2.02 0.04", "O 2.65 0.72 2.73 0.02", "O 3.04 0.79 0.12 0.02"]}, "spin_on_all_atoms_by_element": {"HSE06": {"Hf": 0.64, "O": 0.35, "Si": 0.01}, "DD-PBE0": {"Hf": 0.64, "O": 0.35, "Si": 0.01}, "r²SCAN": {"Hf": 0.64, "O": 0.35, "Si": 0.01}, "PBEsol": {"Hf": 0.63, "O": 0.36, "Si": 0.01}}, "isotopes": {"²⁹Si": {"I": "1/2", "γ/2π_MHz/T": -8.465, "natural_abundance_percent": 4.6832, "tests_on_radicals": {"with s-like spin": {"all_electron_a_in_HSE06_MHz": -416, "VASP's_error_percent": {"HSE06": 1, "r²SCAN": -5, "PBEsol": 2}}, "with pure p spin": {"all_electron_a_in_HSE06_MHz": -145, "VASP's_error_percent": {"HSE06": 3, "r²SCAN": -15, "PBEsol": 8}}, "VASP's_error_in_b_in_HSE06_percent": -1}}, "¹⁷⁷Hf": {"I": "7/2", "γ/2π_MHz/T": 1.728, "Q_barn": 3.37, "natural_abundance_percent": 18.6, "tests_on_radicals": {"with pure d spin": "none", "with s-like spin": {"all_electron_a_in_HSE06_MHz": 511, "VASP's_error_percent": {"HSE06": 10, "r²SCAN": 10, "PBEsol": 12}}, "VASP's_error_in_b_in_HSE06_percent": -7}}, "¹⁷O": {"I": "5/2", "γ/2π_MHz/T": -5.774, "Q_barn": -0.0256, "natural_abundance_percent": 0.038, "tests_on_radicals": {"with s-like spin": {"all_electron_a_in_HSE06_MHz": -275, "VASP's_error_percent": {"HSE06": 3, "r²SCAN": 15, "PBEsol": 6}}, "with pure p spin": {"all_electron_a_in_HSE06_MHz": -58.8, "VASP's_error_percent": {"HSE06": 5, "r²SCAN": 69, "PBEsol": 19}}, "VASP's_error_in_b_in_HSE06_percent": 2}}}, "about_the_shells": "No symmetry was imposed on the runs. The approximate point group has those of the crystal's operations that keep the nearby atoms within 0.07 Å (0.2 Å in a flexible network, if its bonds match), and the main spins and their couplings within 15%, in HSE06 or on a mesh if one was run. Spins and tensors are averaged over it, since the supercell and its k-point often have less symmetry than the defect. Where they split like nuclei by more than that, the group found is too low. A shell is the nuclei of one element that lie about as far from the defect's middle and whose principal values match within about 5% of the largest, by symmetry or by chance. Its values are their mean, and its place, neighbours and axis are those of one of them. Only the defect's own atoms, those with the most spin and the most strongly coupled are given, and none that lies nearly as close to the defect's image in the next cell. The values are for one frozen structure, whose spin can be gathered on fewer atoms than ESR finds. A real centre that hops or tunnels between like distortions shows their average, and one on another of the host's sites may differ.", "approximate_point_group": "C1", "shells": [{"nucleus": "²⁹Si", "count": 1, "role": "the defect's own", "place_Å": "-0.27 -0.32 -1.04", "from_the_nearest_atom_with_the_most_spin_Å": 3.33, "neighbours": "4 O at 1.67 to 1.72 Å", "spin_on_each_atom": {"HSE06": 0.013, "DD-PBE0": 0.013, "r²SCAN": 0.011, "PBEsol": 0.014}, "spin_in_its_sphere_in_HSE06": {"p": -0.001, "d": 0.001}, "isotropic_a_MHz": {"HSE06": 2.02, "DD-PBE0": 2.08, "r²SCAN": 0.7, "PBEsol": 1.74}, "axial_b_MHz": {"HSE06": -0.4, "DD-PBE0": -0.4, "r²SCAN": -0.37, "PBEsol": -0.47}, "principal_values_in_HSE06_MHz": [2.49, 2.34, 1.23], "axis_of_b_in_HSE06": "0.40 0.52 0.75"}, {"nucleus": "¹⁷⁷Hf", "count": 1, "role": "the one with the most spin in HSE06", "place_Å": "1.98 -0.74 1.37", "neighbours": "6 O at 2.02 to 2.24 Å", "spin_on_each_atom": {"HSE06": 0.319, "DD-PBE0": 0.317, "r²SCAN": 0.318, "PBEsol": 0.302}, "spin_in_its_sphere_in_HSE06": {"s": 0.007, "p": 0.01, "d": 0.131}, "isotropic_a_MHz": {"HSE06": 251, "DD-PBE0": 252, "r²SCAN": 254, "PBEsol": 256}, "axial_b_MHz": {"HSE06": 15.3, "DD-PBE0": 15.5, "r²SCAN": 14.4, "PBEsol": 15.3}, "principal_values_in_HSE06_MHz": [282, 238, 233], "axis_of_b_in_HSE06": "0.76 -0.65 -0.03"}, {"nucleus": "¹⁷⁷Hf", "count": 1, "place_Å": "-0.83 1.79 1.71", "from_the_nearest_atom_with_the_most_spin_Å": 3.8, "neighbours": "6 O at 2.02 to 2.29 Å", "spin_on_each_atom": {"HSE06": 0.292, "DD-PBE0": 0.291, "r²SCAN": 0.293, "PBEsol": 0.281}, "spin_in_its_sphere_in_HSE06": {"s": 0.007, "p": 0.007, "d": 0.129}, "isotropic_a_MHz": {"HSE06": 238, "DD-PBE0": 239, "r²SCAN": 239, "PBEsol": 247}, "axial_b_MHz": {"HSE06": 10.8, "DD-PBE0": 11.0, "r²SCAN": 9.79, "PBEsol": 11.2}, "principal_values_in_HSE06_MHz": [260, 230, 224], "axis_of_b_in_HSE06": "0.72 -0.65 -0.24"}, {"nucleus": "¹⁷O", "count": 1, "place_Å": "-1.39 0.51 -0.03", "from_the_nearest_atom_with_the_most_spin_Å": 3.86, "neighbours": "1 Si at 1.72 Å and 3 Hf at 2.23 to 2.58 Å", "spin_on_each_atom": {"HSE06": 0.071, "DD-PBE0": 0.072, "r²SCAN": 0.07, "PBEsol": 0.068}, "spin_in_its_sphere_in_HSE06": {"s": 0.002, "p": 0.017}, "isotropic_a_MHz": {"HSE06": -20.8, "DD-PBE0": -21.0, "r²SCAN": -23.2, "PBEsol": -21.5}, "core's_part_of_a_in_HSE06_MHz": 2.71, "axial_b_MHz": {"HSE06": -4.31, "DD-PBE0": -4.33, "r²SCAN": -4.65, "PBEsol": -3.84}, "principal_values_in_HSE06_MHz": [-29.4, -16.8, -16.3], "axis_of_b_in_HSE06": "0.85 -0.22 0.48", "quadrupole_coupling_eQVzz/h_MHz": {"HSE06": -4.02, "DD-PBE0": -4.0, "r²SCAN": -3.88, "PBEsol": -3.69}, "η_in_HSE06": 0.46}, {"nucleus": "¹⁷O", "count": 1, "place_Å": "-1.95 3.36 2.93", "from_the_nearest_atom_with_the_most_spin_Å": 5.89, "neighbours": "4 Hf at 2.16 to 2.29 Å", "spin_on_each_atom": {"HSE06": 0.013, "DD-PBE0": 0.013, "r²SCAN": 0.014, "PBEsol": 0.015}, "spin_in_its_sphere_in_HSE06": {"s": 0.002, "p": 0.007}, "isotropic_a_MHz": {"HSE06": -19.5, "DD-PBE0": -19.6, "r²SCAN": -20.7, "PBEsol": -21.6}, "core's_part_of_a_in_HSE06_MHz": 0.79, "axial_b_MHz": {"HSE06": -1.48, "DD-PBE0": -1.51, "r²SCAN": -1.57, "PBEsol": -1.48}, "principal_values_in_HSE06_MHz": [-22.5, -18.1, -18.0], "axis_of_b_in_HSE06": "-0.36 0.71 0.61", "quadrupole_coupling_eQVzz/h_MHz": {"HSE06": -1.24, "DD-PBE0": -1.24, "r²SCAN": -1.23, "PBEsol": -1.26}, "η_in_HSE06": 0.36}, {"nucleus": "¹⁷O", "count": 1, "place_Å": "-0.10 1.09 3.56", "from_the_nearest_atom_with_the_most_spin_Å": 3.53, "neighbours": "3 Hf at 2.04 to 2.11 Å", "spin_on_each_atom": {"HSE06": 0.056, "DD-PBE0": 0.056, "r²SCAN": 0.055, "PBEsol": 0.054}, "spin_in_its_sphere_in_HSE06": {"s": 0.002, "p": 0.017}, "isotropic_a_MHz": {"HSE06": -13.7, "DD-PBE0": -13.6, "r²SCAN": -16.1, "PBEsol": -12.3}, "core's_part_of_a_in_HSE06_MHz": 2.78, "axial_b_MHz": {"HSE06": -3.96, "DD-PBE0": -3.96, "r²SCAN": -4.24, "PBEsol": -3.4}, "principal_values_in_HSE06_MHz": [-21.6, -9.82, -9.58], "axis_of_b_in_HSE06": "-0.48 0.63 0.61", "quadrupole_coupling_eQVzz/h_MHz": {"HSE06": 0.73, "DD-PBE0": 0.72, "r²SCAN": 0.73, "PBEsol": 0.68}, "η_in_HSE06": 0.73}, {"nucleus": "¹⁷O", "count": 1, "place_Å": "3.42 -1.86 0.32", "from_the_nearest_atom_with_the_most_spin_Å": 2.11, "neighbours": "4 Hf at 2.11 to 2.30 Å", "spin_on_each_atom": {"HSE06": 0.013, "DD-PBE0": 0.013, "r²SCAN": 0.014, "PBEsol": 0.014}, "spin_in_its_sphere_in_HSE06": {"s": 0.001, "p": 0.007}, "isotropic_a_MHz": {"HSE06": -12.0, "DD-PBE0": -12.0, "r²SCAN": -13.1, "PBEsol": -12.3}, "core's_part_of_a_in_HSE06_MHz": 1.11, "axial_b_MHz": {"HSE06": -1.8, "DD-PBE0": -1.82, "r²SCAN": -1.95, "PBEsol": -1.79}, "principal_values_in_HSE06_MHz": [-15.6, -10.3, -10.1], "axis_of_b_in_HSE06": "-0.48 0.32 0.82", "quadrupole_coupling_eQVzz/h_MHz": {"HSE06": -0.61, "DD-PBE0": -0.62, "r²SCAN": -0.7, "PBEsol": -0.67}, "η_in_HSE06": 0.88}, {"nucleus": "¹⁷⁷Hf", "count": 1, "place_Å": "2.40 -2.90 -1.30", "from_the_nearest_atom_with_the_most_spin_Å": 3.46, "neighbours": "7 O at 2.02 to 2.36 Å", "spin_on_each_atom": {"HSE06": 0.003, "DD-PBE0": 0.004, "r²SCAN": 0.004, "PBEsol": 0.005}, "spin_in_its_sphere_in_HSE06": {"d": 0.002}, "isotropic_a_MHz": {"HSE06": 11.2, "DD-PBE0": 11.4, "r²SCAN": 11.1, "PBEsol": 14.2}, "axial_b_MHz": {"HSE06": 0.3, "DD-PBE0": 0.31, "r²SCAN": 0.29, "PBEsol": 0.32}, "principal_values_in_HSE06_MHz": [11.8, 11.1, 10.7], "axis_of_b_in_HSE06": "-0.11 0.83 0.54"}], "agreement_between_methods": {"about": "Each is against HSE06. The overlap is 1 − Σ|s − s′|/Σ(|s| + |s′|) over all atoms, and is 1 where their spins are the same. The counts and the mean are over the shells above that have a principal value of 5 MHz or more in HSE06, and the mean is of the changes' sizes, in the principal value whose axis lies nearest to that of HSE06's largest. DD-PBE0 has nearly HSE06's share of exact exchange in this host, so their agreement is little test.", "DD-PBE0": {"overlap_of_the_atoms'_spins": 1.0, "shells_with_the_same_sign_of_a": "7 of 7", "same_strongest_shell": true, "mean_change_in_the_largest_principal_value_percent": 1}, "r²SCAN": {"overlap_of_the_atoms'_spins": 0.99, "shells_with_the_same_sign_of_a": "7 of 7", "same_strongest_shell": true, "mean_change_in_the_largest_principal_value_percent": 6}, "PBEsol": {"overlap_of_the_atoms'_spins": 0.96, "shells_with_the_same_sign_of_a": "7 of 7", "same_strongest_shell": true, "mean_change_in_the_largest_principal_value_percent": 8}}, "host_crystal": {"space_group": "P2_1/c", "primitive_cell_Å": ["5.1136 0.0000 -0.0068", "0.0000 5.1816 0.0000", "-0.8647 0.0000 5.2237"], "supercell_matrix": [[-1, 2, -1], [1, 2, 1], [2, -1, -1]], "nearest_image_Å": 12.4}, "run_times": ["a rough start in PBEsol or PBEsol+U, an HSE06 relaxation, and the couplings in HSE06 and then in the three other methods, in VASP (143 atoms): 7,846 s on 16 vCPUs (AMD EPYC)."]}